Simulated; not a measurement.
{"formula": "Mg2ZrCo", "space_group": "P4mm", "property": "relaxed structure and formation energy", "method": {"name": "r²SCAN", "program": "dft", "known_error": "On magnetic metals in our tests, it missed measured formation enthalpies by 0.08 eV per atom and volumes by 2% on average. Its competing phases and elements may have used any of our builds. Put on one zero, their energies agreed within 0.13 meV per atom in nine of ten, but about one magnetic run in fifty ended in another state."}, "notes": ["A learned potential took the relaxation's first steps, and DFT finished it. No distortion of lower symmetry was looked for, except any that an order of spins or orbitals brings, so the crystal may be unstable against one.", "The hull is built from a list of measured and predicted phases of these elements, in the same method. Most of those were relaxed by a learned potential and then loosely by DFT, which in a few left the potential's cell as it was.", "In our tests the cohesive energies of 22 transition metals missed by 0.4 eV per atom on average, and a compound carries its elements' errors in proportion.", "The states at the Fermi level are averaged over about 0.1 eV.", "A label such as Mg1 counts that element's sites, in the structure's order.", "The formation energy is relative to hcp Mg, ω-Zr (lower in r²SCAN than its usual form) and ferromagnetic fcc Co (lower in r²SCAN than its usual form).", "Our list of phases has no other structure of this formula, so none was compared.", "r²SCAN puts the magnetic metals Cr, Fe and Co too low in energy beside many of their compounds, so one that has been made can seem unstable, most of all where that element is among its competing phases. In our tests, the formation energies of CoSb, Co₂P, Zr₂Co, HfCo₂, FeGe, FeSi and Cr₃Si lay about 0.1 to 0.2 eV per atom above measured ones, but those of Pt's alloys with Cr or Fe (CrPt₃, FePt, FePt₃ and Fe₃Pt) lay about as far below.", "r²SCAN can give a metal moments that are too large, or that the real one lacks, and can choose the wrong order."], "caution": "Some of these results are doubtful; see the notes after them.", "structure": {"cell": {"a": 3.136, "c": 7.814}, "sites": [["Mg", "1a", 0, 0, 0], ["Mg", "1b", 0.5, 0.5, 0.2903], ["Zr", "1a", 0, 0, 0.6025], ["Co", "1b", 0.5, 0.5, 0.7935]], "relaxed_in": "r²SCAN", "before_relaxation": {"source": "a calculated one from the Alexandria database", "space_group": "P4mm", "cell": {"a": 3.194, "c": 7.45}, "sites": [["Mg", "1a", 0, 0, 0], ["Mg", "1b", 0.5, 0.5, 0.2897], ["Zr", "1a", 0, 0, 0.5992], ["Co", "1b", 0.5, 0.5, 0.7794]]}}, "values": {"formation_energy_eV_per_atom": -0.054, "energy_above_hull_meV_per_atom": 105, "cohesive_energy_eV_per_atom": 3.51, "band_gap_eV": 0.0, "states_at_fermi_level_per_eV_per_atom": 0.46, "unenhanced_sommerfeld_coefficient_mJ_per_K2_per_mol_of_atoms": 1.07, "density_g_per_cm3": 4.29, "volume_Å3_per_atom": 19.21, "magnetic_order": "antiferromagnetic", "kind_of_order_is_decided_in_this_method": true, "net_moment_μB_per_formula_unit": 0.0, "dimensions_of_bonding": 3, "is_polar": true, "nearest_neighbours_Å": {"Zr–Co": 2.67, "Mg–Co": 2.74, "Mg–Mg": 3.14}, "neighbours": {"Mg1": "4 Co at 2.74 Å, 1 Zr at 3.11 Å and 8 Mg (4 at 3.14 and 4 at 3.17 Å)", "Mg2": "8 Mg (4 at 3.14 and 4 at 3.17 Å) and 4 Zr at 3.30 Å [cuboctahedron]", "Zr": "4 Co at 2.67 Å, 5 Mg (1 at 3.11 and 4 at 3.30 Å) and 4 Zr at 3.14 Å", "Co": "4 Zr at 2.67 Å, 4 Mg at 2.74 Å and 4 Co at 3.14 Å"}, "lowest_mixture_of_other_formulas": [{"formula": "ZrCo", "space_group": "Pm-3m", "share_of_atoms": 0.5, "formation_energy_eV_per_atom": -0.318, "structure_is_from": "the Materials Project"}, {"formula": "Mg", "share_of_atoms": 0.5}], "energy_above_that_mixture_meV_per_atom": 105}, "notes_on_the_results": {"notes": ["In its magnetic order, a distortion strains the crystal by up to 0.7%, which is averaged out in the structure that is given."]}, "run_times": {"relaxation_and_ground_state": ["The learned potential PET-OMat, first guess at the structure, which DFT may not use (4 atoms): 8 s on 4 vCPUs (AMD EPYC).", "r²SCAN single point, 11 runs: from 8 s (4 atoms, 147 k-points, spin-polarised) to 29 s (8 atoms, 192 k-points, spin-polarised, light settings) on 4 vCPUs (Intel Xeon), summing to 3.2 min.", "r²SCAN single point, 4 runs (spin-polarised): from 14 s (16 atoms, 96 k-points, light settings) to 3.2 min (16 atoms, 1,024 k-points) on 16 vCPUs, summing to 4.7 min.", "r²SCAN relaxation (4 atoms, 486 k-points, spin-polarised, 6 steps): 34 s on 4 vCPUs (Intel Xeon).", "r²SCAN relaxation, 5 runs (spin-polarised): from 9 s (8 atoms, 240 k-points, 5 steps) to 4.3 min (16 atoms, 1,024 k-points, 4 steps) on 16 vCPUs, summing to 7.2 min.", "r²SCAN single point with band energies (8 atoms, 2,048 k-points, bands at 254 k-points, spin-polarised): 33 s on 16 vCPUs (AMD EPYC).", "Together these used 3.6 vCPU-hours."]}}